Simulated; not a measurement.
{"formula": "CrPd6Zn5", "space_group": "Cmmm", "property": "orbital make-up of the electronic states", "method": {"name": "r²SCAN, with Löwdin's projections of the states", "program": "our DFT code", "known_error": "In our tests on 61 crystals, our DFT code and VASP agreed within 0.05 eV on a centre and 1 point on a share nine times in ten, but another choice of orbitals often changes a share by 10 to 60% of itself, and typically moves a centre by 0.1 eV, or by 0.3 for an early metal's d and 0.7 for a metal's p."}, "notes": ["Our DFT code projects the states on free atoms' orbitals, made orthogonal by Löwdin's method, and our own script averages over energy, so counts and shares are approximate.", "A shell's centre is the mean energy of the middle 80% of its filled states, over all its element's atoms, and its marks are the means around their 10% and 90% points. Its count includes its share of the bonds, so a formally empty shell has one too.", "In our tests against measurement (in arXiv:1505.05245 and arXiv:2007.11150), r²SCAN put the d states of Zn and Cd 1.6 to 3.2 eV too high.", "Energies are from the Fermi level, and states are counted down to −12 eV, or −17 for Cr 3d and Zn 3d. A shell may have gaps between its marks, so its centre is a mean and needn't be a level. Weight in a distant band can pull a mark far out, and the centre too.", "Densities of states are of both spins, and are converged to about 5%, except beside narrow peaks and in dips. Those at the Fermi level are averaged over about 0.1 eV, so beside a steep edge they take in its tail.", "The remaining notes are on the crystal's structure and ground state.", "r²SCAN puts the magnetic metals Cr, Fe and Co too low in energy beside many of their compounds, so one that has been made can seem unstable, most of all where that element is among its competing phases.", "r²SCAN can give a metal moments that are too large, or that the real one lacks, and can choose the wrong order."], "caution": "Some of these results are doubtful; see the notes after them.", "structure": {"cell": {"a": 4.103, "b": 12.273, "c": 6.728}, "sites": [["Cr", "2a", 0, 0, 0], ["Pd", "4l", 0, 0.5, 0.2576], ["Pd", "8n", 0, 0.1687, 0.2533], ["Zn", "2d", 0, 0, 0.5], ["Zn", "4i", 0, 0.3363, 0], ["Zn", "4j", 0, 0.3346, 0.5]], "relaxed_in": "r²SCAN", "starting_structure": "a calculated one from the Alexandria database"}, "values": {"filled_shells": {"Cr 3d": {"electrons_per_atom": 5.0, "centre_eV": -1.73, "lower_mark_eV": -4.4, "upper_mark_eV": -0.5}, "Pd 4d": {"electrons_per_atom": 9.5, "centre_eV": -3.31, "lower_mark_eV": -5.4, "upper_mark_eV": -1.9}, "Zn 3d": {"electrons_per_atom": 10.0, "centre_eV": -7.43, "lower_mark_eV": -7.8, "upper_mark_eV": -6.6}}, "states_at_the_fermi_level_per_eV_per_atom": 0.25, "mean_states_per_eV_per_atom_in_ranges_from_the_fermi_level": {"−1.5 to 0 eV": 0.47, "−0.3 to 0 eV": 0.26, "0 to 0.3 eV": 0.25, "0 to 1.5 eV": 0.33}, "shares_at_the_fermi_level_percent": {"Pd 4d": 24, "Cr 3d": 21, "Zn 3d": 1, "the rest": 54}, "states_at_the_fermi_level_per_eV_per_atom_of_its_element": {"Cr 3d": 0.65, "Pd 4d": 0.12, "Zn 3d": 0.006}}, "ground_state": {"method": "r²SCAN", "program": "our DFT code", "energy_above_hull_meV_per_atom": 11, "magnetic_order": "antiferromagnetic"}, "notes_on_the_results": {"notes": ["Within 1.5 eV of the Fermi level the density of states, per eV and atom and averaged over about 0.1 eV, is highest (0.78) at −0.95 eV. Within 1.5 eV of the Fermi level it is lowest (0.25) at −0.05 eV.", "The rest of the states lies in shells that aren't named, such as most elements' outer s, or in no orbital, as between the atoms. At the Fermi level it is so large that the named shells are a poor description. Most metals' empty p shells aren't projected on, so their neighbours' counts and shares take in part of that weight."]}, "run_times": {"this_property": ["Our DFT code, r²SCAN single point with density of states (24 atoms, 180 k-points, 990-point k-mesh for the density of states, spin-polarised): 5.2 min on 16 vCPUs (AMD EPYC)."]}}